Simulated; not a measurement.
{"material": "amorphous In₈₁Hf₁₉ oxide", "family": "amorphous oxide semiconductors", "design": {"base": "In", "second": "Hf", "second_percent": 19, "third": null, "third_percent": 0, "fourth": null, "fourth_percent": 0}, "nominal_atomic_percent": {"Hf": 7.32, "In": 31.21, "O": 61.46}, "method": "One cell of this glass, which learned potentials quenched from the melt and DFT then relaxed. One cell's values scatter about the glass's. Springs kept the hot anions from pairing. So fast a quench leaves more disorder than a real glass has, and the composition may really crystallise or unmix. VASP then calculated the cells in r²SCAN+rVV10 at one k-point, without spin. A cell counts as relaxed if no force is over 0.15 eV/Å. A learned potential proposes how the ions follow a strain or a field, and directions in which it slides are pinned. That can leave one cell's modulus a fifth too high. The moduli are Voigt's averages, an upper bound. Neighbours are counted within 1.32 times the cation's usual distance to its three nearest anions, and their means are over the cations. The mean bond length averages each kind of bond's median. The formation energy is from the elements' crystals and molecules, whose runs had their own cutoff and k-meshes, with no correction. The electrons' responses are plain r²SCAN's. ε∞ is from our DFT code, by perturbation theory on a 3×3×3 mesh, with the cells as VASP had relaxed them. The ions' part of κ is VASP's, with Born charges from a finite field at one k-point. The spectrum is VASP's, of independent electrons on a 3×3×3 mesh, with the empty bands raised by HSE06's shift. Tauc's line is fitted where α is 30,000 to 200,000 per cm, and no gap is given where it ends well below the cells' lowest transitions. The index is at 633 nm, from our DFT code's ε∞, with that spectrum's dispersion.", "check_against_measurements": {"summary": "Against measurements on dense films and bulk glasses of oxides and oxynitrides, this method's mean error, and its root-mean-square error in a change, were: density 1% low and 5% (45 cases); Young's modulus 18% low and 21% (29 cases); index 1% high and 3% (34 cases); dielectric constant κ 3% low and 37% (76 cases); Tauc gap 13% low and 23% (31 cases, and 1 with no value). Over amorphous materials of all sorts, they were 1% high and 2% for 50 bond lengths, and 1% high and 13% for 53 coordination numbers. No formation energy or thermal conductivity was compared. Those cases had ε∞ from VASP's finite field at one k-point, so the index and κ with our DFT code's ε∞ haven't been compared with measurements.", "properties": {"density": {"bar": "met", "least_change_taken_as_resolved": "12%"}, "Young's modulus": {"bar": "missed, with an error in a change of 21% (23% among films), against a bar of 11% and 64% for predicting no change", "least_change_taken_as_resolved": "26%"}, "refractive index": {"bar": "missed, with an error in a change of 4.1% among films, against a bar of 3.5% and 19% for predicting no change", "least_change_taken_as_resolved": "7%"}, "dielectric constant κ": {"bar": "missed, with an error in a change of 37% (45% among films), against a bar of 15% and 90% for predicting no change", "least_change_taken_as_resolved": "57%"}, "mean bond length": {"bar": "missed, with an error in a change of 2.7% among films, against a bar of 2% and 22% for predicting no change", "least_change_taken_as_resolved": "4%"}, "mean coordination number": {"bar": "missed, with an error in a change of 13% (15% among films), against a bar of 10% and 69% for predicting no change", "least_change_taken_as_resolved": "17%"}}}, "atoms_in_the_cell": {"Hf": 8, "In": 32, "O": 64}, "density_g_per_cm3": 7.408, "youngs_modulus_gpa": 127.539, "mean_coordination": 5.775, "mean_bond_length_angstrom": 2.151, "formation_energy_ev_per_atom": -2.23, "static_dielectric_constant": 15.449, "refractive_index": 2.137, "bulk_modulus_gpa": 128.871, "shear_modulus_gpa": 47.765, "electronic_dielectric_constant": 4.363, "hse06_gap_between_levels_at_gamma_ev": 2.68, "failures": [], "structure_from_the_learned_potential": {"cubic_cell_side_angstrom": 11.137, "positions_angstrom": {"Hf": [[9.415, 5.974, 2.203], [7.669, 0.453, 0.759], [0.112, 0.023, 1.198], [10.678, 5.165, 5.225], [5.32, 2.979, 7.095], [5.765, 9.348, 10.602], [8.045, 9.724, 8.513], [6.054, 1.533, 3.983]], "In": [[8.01, 3.078, 9.041], [3.636, 7.716, 5.139], [0.708, 2.282, 6.015], [11.039, 0.067, 8.738], [4.485, 7.989, 8.059], [2.343, 5.275, 7.003], [10.316, 5.025, 8.301], [5.096, 1.327, 9.856], [4.465, 4.617, 9.796], [4.166, 6.671, 1.168], [3.805, 4.105, 4.071], [7.238, 6.303, 10.488], [1.432, 4.468, 2.235], [9.308, 8.022, 5.285], [6.165, 9.392, 5.534], [7.063, 8.315, 2.498], [1.107, 5.86, 10.595], [9.841, 8.437, 10.89], [0.922, 8.119, 2.449], [2.96, 11.127, 7.177], [3.596, 9.902, 2.836], [1.45, 2.684, 9.709], [0.612, 8.173, 7.845], [2.502, 9.649, 10.751], [9.855, 3.401, 0.384], [9.4, 2.347, 3.348], [7.204, 4.75, 4.453], [0.564, 10.394, 4.763], [7.072, 6.304, 7.202], [6.674, 3.496, 1.304], [3.583, 1.603, 1.394], [8.529, 1.313, 6.152]], "O": [[2.585, 7.355, 7.357], [7.846, 9.031, 4.277], [7.568, 6.251, 3.056], [3.815, 4.099, 7.872], [10.924, 6.946, 9.493], [0.417, 6.328, 1.467], [4.072, 9.558, 6.339], [11.046, 9.986, 2.884], [10.57, 6.937, 3.903], [10.713, 4.349, 3.332], [6.567, 10.023, 1.29], [10.552, 1.828, 1.74], [2.664, 2.894, 2.763], [2.133, 8.876, 4.098], [3.142, 5.65, 2.661], [5.969, 7.623, 0.745], [10.862, 9.158, 6.17], [2.219, 11.123, 1.558], [10.168, 3.633, 6.485], [5.774, 3.619, 3.223], [3.364, 2.593, 10.576], [1.446, 4.123, 5.386], [5.762, 5.051, 0.344], [10.082, 3.186, 9.41], [10.308, 1.151, 4.944], [7.207, 2.216, 7.408], [9.054, 7.868, 1.589], [4.595, 0.547, 3.09], [0.142, 6.3, 6.784], [1.742, 9.937, 8.593], [8.723, 5.892, 5.623], [0.659, 0.842, 10.514], [5.067, 8.639, 3.702], [0.764, 3.911, 0.303], [7.626, 1.244, 2.629], [8.084, 8.358, 7.047], [3.098, 5.781, 10.78], [7.881, 2.757, 4.726], [3.588, 5.696, 5.357], [1.917, 0.61, 5.468], [5.905, 3.205, 9.262], [6.96, 11.113, 10.005], [5.718, 6.346, 8.925], [8.052, 2.408, 11.074], [9.063, 5.521, 0.215], [9.129, 0.242, 7.815], [0.592, 9.157, 0.389], [1.245, 4.608, 8.758], [1.209, 1.538, 7.908], [7.826, 8.376, 10.093], [9.399, 10.663, 0.453], [5.64, 1.754, 0.786], [4.266, 10.803, 10.842], [8.246, 5.262, 8.673], [4.012, 8.359, 10.058], [8.556, 3.955, 2.168], [4.684, 2.493, 5.263], [6.012, 9.41, 8.497], [10.097, 9.349, 8.997], [6.734, 0.28, 5.401], [6.215, 4.635, 6.25], [5.59, 7.488, 6.25], [2.946, 8.409, 1.474], [4.414, 1.23, 7.89]]}}, "structure_relaxed_by_dft": {"cubic_cell_side_angstrom": 11.115, "positions_angstrom": {"Hf": [[9.392, 5.958, 2.195], [7.654, 0.458, 0.763], [0.123, 0.021, 1.203], [10.654, 5.16, 5.215], [5.301, 2.974, 7.089], [5.747, 9.314, 10.579], [8.024, 9.73, 8.496], [6.038, 1.532, 3.977]], "In": [[7.999, 3.058, 9.017], [3.633, 7.704, 5.125], [0.716, 2.276, 5.998], [11.022, 0.08, 8.731], [4.472, 7.967, 8.037], [2.335, 5.273, 6.995], [10.293, 5.011, 8.283], [5.09, 1.322, 9.835], [4.445, 4.609, 9.788], [4.166, 6.654, 1.185], [3.784, 4.09, 4.079], [7.224, 6.285, 10.462], [1.426, 4.442, 2.23], [9.3, 8.016, 5.276], [6.169, 9.372, 5.533], [7.047, 8.308, 2.496], [1.095, 5.861, 10.583], [9.818, 8.42, 10.863], [0.927, 8.092, 2.447], [2.959, 11.098, 7.155], [3.598, 9.87, 2.828], [1.464, 2.687, 9.684], [0.607, 8.163, 7.833], [2.485, 9.629, 10.717], [9.843, 3.388, 0.37], [9.397, 2.359, 3.347], [7.17, 4.752, 4.445], [0.572, 10.386, 4.74], [7.061, 6.294, 7.19], [6.656, 3.491, 1.301], [3.58, 1.589, 1.388], [8.522, 1.327, 6.137]], "O": [[2.571, 7.347, 7.355], [7.845, 9.03, 4.267], [7.548, 6.253, 3.059], [3.785, 4.074, 7.868], [10.891, 6.937, 9.469], [0.397, 6.305, 1.473], [4.07, 9.54, 6.311], [11.007, 9.949, 2.876], [10.55, 6.909, 3.896], [10.684, 4.322, 3.329], [6.544, 10.008, 1.286], [10.536, 1.822, 1.732], [2.656, 2.872, 2.765], [2.129, 8.856, 4.098], [3.123, 5.634, 2.666], [5.959, 7.611, 0.741], [10.856, 9.149, 6.154], [2.204, 11.098, 1.589], [10.146, 3.616, 6.48], [5.747, 3.606, 3.216], [3.368, 2.599, 10.562], [1.445, 4.121, 5.365], [5.741, 5.048, 0.352], [10.076, 3.152, 9.376], [10.299, 1.143, 4.93], [7.178, 2.194, 7.392], [9.029, 7.85, 1.582], [4.595, 0.534, 3.076], [0.141, 6.3, 6.765], [1.735, 9.92, 8.569], [8.707, 5.876, 5.624], [0.7, 0.827, 10.5], [5.069, 8.598, 3.683], [0.768, 3.898, 0.297], [7.621, 1.266, 2.621], [8.059, 8.368, 7.019], [3.084, 5.775, 10.778], [7.86, 2.764, 4.718], [3.586, 5.687, 5.357], [1.931, 0.617, 5.446], [5.896, 3.211, 9.244], [6.95, 11.086, 9.979], [5.701, 6.33, 8.91], [8.041, 2.398, 11.048], [9.054, 5.51, 0.198], [9.115, 0.267, 7.809], [0.591, 9.132, 0.385], [1.239, 4.611, 8.745], [1.219, 1.541, 7.891], [7.798, 8.366, 10.065], [9.387, 10.642, 0.434], [5.64, 1.741, 0.784], [4.247, 10.783, 10.836], [8.23, 5.247, 8.657], [3.997, 8.341, 10.036], [8.536, 3.963, 2.161], [4.667, 2.472, 5.258], [5.989, 9.399, 8.471], [10.068, 9.337, 8.969], [6.729, 0.282, 5.387], [6.191, 4.625, 6.25], [5.583, 7.463, 6.23], [2.937, 8.383, 1.469], [4.406, 1.217, 7.874]]}}, "run_times": ["r²SCAN response to a field in our DFT code, 4 runs (101 to 104 atoms): 33 to 40 s each on one H100."]}